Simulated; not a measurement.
{"formula": "Mg7Au2", "space_group": "P-3m1", "property": "plasma frequency and Fermi velocity", "method": {"name": "r²SCAN", "program": "The DFT code and BoltzTraP2 26.3.1", "known_error": "In our tests on 28 metals, its plasma frequencies missed the measured ones by 13% in the median and were mostly too high, most of all in the magnets Fe and FeSn, at 1.7 and 2.6 times the measured."}, "notes": ["BoltzTraP2 interpolated the bands from 1027 irreducible k-points. The sums over the Fermi surface are at 300 K, without spin–orbit coupling. The plasma frequency is Drude's, unscreened. All electrons are taken to have one mean free path λ, which isn't calculated. Correlations that make electrons heavier are left out."], "structure": {"cell": {"a": 4.768, "c": 9.084}, "sites": [["Mg", "1a", 0, 0, 0], ["Mg", "2c", 0, 0, 0.3257], ["Mg", "2d", "1/3", "2/3", 0.1586], ["Mg", "2d", "1/3", "2/3", 0.5443], ["Au", "2d", "1/3", "2/3", 0.84]], "relaxed_in": "r²SCAN", "starting_structure": "a calculated one from the Alexandria database"}, "values": {"plasma_frequency_eV": 6.5, "rms_fermi_velocity_1e5_m_per_s": 10.7, "resistivity_times_mean_free_path_1e-16_ohm_m2": 12.9, "lowest_plasma_frequency_eV": 6.01, "highest_plasma_frequency_eV": 6.73, "resistivity_times_mean_free_path_along_best_axis_1e-16_ohm_m2": 12.3, "resistivity_times_mean_free_path_along_worst_axis_1e-16_ohm_m2": 14.3}, "ground_state": {"method": "r²SCAN", "program": "dft", "energy_above_hull_meV_per_atom": 75, "magnetic_order": "none"}, "notes_on_the_results": {"notes": ["The plasma frequency is 6.73 eV in the ab plane and 6.01 along c, with a root mean square of 6.50. On their own k-mesh, these sums have 0.28 states per eV and atom at the Fermi level.", "The resistivity times λ is 12.3 × 10⁻¹⁶ Ω m² in the ab plane and 14.3 along c, with a harmonic mean of 12.9."]}, "run_times": {"this_property": ["r²SCAN single point with band energies (9 atoms, 320 k-points, bands at 54 k-points): 12 s on 4 vCPUs (AMD EPYC).", "r²SCAN single point with band energies, 6 runs (9 atoms, 320 k-points): from 9 s (bands at 161 k-points) to 15 s (bands at 1,027 k-points) on 16 vCPUs (AMD EPYC), summing to 64 s.", "BoltzTraP2, band interpolation and Boltzmann transport, 4 runs (9 atoms, 8 bands): from 15 s (54 irreducible k-points) to 21 s (1,027 irreducible k-points) on 4 vCPUs (AMD EPYC), summing to 66 s.", "Together these used 22 vCPU-minutes."]}}